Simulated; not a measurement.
{"formula": "CeO2", "space_group": "Fm-3m", "property": "the optical frequencies, with the atoms that move in each", "method": {"name": "lattice dynamics at Γ, starting from the crystal as relaxed in revPBE+D3", "program": "our DFT code", "run_in": "revPBE+D3", "as_run": ["Our DFT code calculated the vibrations at Γ by perturbation theory in revPBE+D3, for the relaxed crystal."], "in_general": "The harmonic frequencies at the zone centre of the primitive cell are calculated in the ground state's own method and magnetic order, for a metal or an insulator. They leave out the longitudinal shift, anharmonicity and the rest of the zone, so they can't show that a crystal is stable. Against 15 or more crystals' measurements, r²SCAN's and HSE06's highest frequency was typically 2 or 3% off, more if soft. Our DFT code gives the force constants, or VASP the forces on displaced atoms, from which our own scripts take them. The scripts impose the crystal's symmetry and the acoustic sum rule, and find the modes."}, "notes": ["Our DFT code calculated the vibrations at Γ by perturbation theory in revPBE+D3, for the relaxed crystal."], "structure": {"cell": {"a": 5.434}, "sites": [["Ce", "4a", 0, 0, 0], ["O", "8c", 0.25, 0.25, 0.25]], "relaxed_in": "revPBE+D3", "starting_structure": "a measured one from the Crystallography Open Database"}, "values": {"lowest_optical_vibration_at_Γ_in_cm⁻¹": 266, "highest_vibration_at_Γ_without_the_longitudinal_shift_in_cm⁻¹": 430}, "notes_on_the_results": {"notes": ["Optical vibrations at Γ in cm⁻¹, each with the element that has the largest share of its kinetic energy: 266 (×3, 81% O), 430 (×3, 100% O). In a polar crystal these are the transverse frequencies.", "Each element's frequency in cm⁻¹, if one of its atoms moved in every primitive cell, all in step, with the other atoms held, as a root mean square over sites and directions: Ce 115 and O 348. That leaves out the forces between an atom and its own copies, the nearest 3.8 Å away, so an atom that moved alone could be far faster. The root mean square of all the frequencies at Γ, with the three acoustic ones as zero, is 292 cm⁻¹."]}, "run_times": {"this_calculation": ["Our DFT code, revPBE+D3 DFPT Γ-point phonons with their ground state (3 atoms, 7×7×7 k-mesh): 8 s on 4 vCPUs (Intel Xeon)."]}}